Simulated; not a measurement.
{"formula": "Ag4TeO5", "space_group": "C2/c", "property": "band gap under pressure", "method": {"name": "r²SCAN, from cells of slightly less and more volume with the shape and atoms relaxed, at 0 K", "program": "dft", "known_error": "In our tests of r²SCAN on nine mostly stiff crystals without moments, the gap's dE/d ln V was on average 1.0 eV from the measured one and its dE/dP 7 meV per GPa, though a soft crystal's error per GPa can be many times that."}, "notes": ["The slopes leave out spin–orbit coupling, which can change them.", "The remaining notes are on the crystal's structure and ground state.", "r²SCAN puts Cu's and Ag's filled d levels too high, so such a compound's gap is typically 0.8 to 1.5 eV too narrow, and can close."], "caution": "Some of these results are doubtful; see the notes after them.", "structure": {"cell": {"a": 16.045, "b": 6.242, "c": 11.338, "beta": 105.26}, "sites": [["Ag", "4c", 0.25, 0.25, 0], ["Ag", "4e", 0, 0.0795, 0.25], ["Ag", "8f", 0.0625, 0.2319, 0.0284], ["Ag", "8f", 0.0914, 0.3669, 0.754], ["Ag", "8f", 0.2017, 0.1, 0.2306], ["Te", "8f", 0.1499, 0.2761, 0.4947], ["O", "8f", 0.0581, 0.4355, 0.3926], ["O", "8f", 0.0884, 0.1491, 0.6004], ["O", "8f", 0.124, 0.0316, 0.3888], ["O", "8f", 0.1813, 0.4819, 0.1028], ["O", "8f", 0.2392, 0.37, 0.4065]], "relaxed_in": "r²SCAN", "starting_structure": "a calculated one from the Materials Project"}, "values": {"gap_slope_with_pressure_meV_per_GPa": null, "gap_slope_with_log_volume_eV": null, "least_direct_gap_slope_with_log_volume_eV": null, "hydrostatic_bulk_modulus_GPa": null}, "ground_state": {"method": "r²SCAN", "program": "dft", "energy_above_hull_meV_per_atom": 10, "band_gap_eV": 0.24, "band_gap_with_spin_orbit_eV": 0.24, "magnetic_order": "none"}, "notes_on_the_results": {"notes": ["Under pressure the structure rearranges, with atoms moving by up to 0.08 Å, so the numbers that follow may be far off, and don't count as results. With 1% less and more volume (steps of 0.01 in ln V), and the shape and atoms relaxed, the pressure changes by +0.75 and −0.55 GPa, which is a bulk modulus of 65.1 GPa. Each 1% of volume changes a by 0.22%, b by 0.24% and c by 0.49%, and the angles too. The r²SCAN gap changes by −14 meV when squeezed and by +11 meV when stretched, so dE/d ln V is 1.26 eV and dE/dP is −19.4 meV per GPa. The least direct gap changes by −25 meV when squeezed and by +22 meV when stretched, so its dE/d ln V is 2.34 eV and its dE/dP is −36.0 meV per GPa.", "The remaining notes are on the crystal's structure and ground state.", "The ground state's band edges weren't searched for again with spin–orbit coupling, so its gap with that may be too wide."]}, "run_times": {"this_property": ["r²SCAN relaxation in a fixed cell, 9 runs (40 atoms, 72 k-points): from 40 s (2 steps) to 1.8 min (7 steps) on 16 vCPUs (AMD EPYC), summing to 11 min.", "r²SCAN single point with band energies, 3 runs (40 atoms, 50 k-points): from 51 s (bands at 91 k-points) to 57 s (bands at 90 k-points) on 16 vCPUs (AMD EPYC), summing to 2.7 min.", "Together these used 3.7 vCPU-hours."]}}